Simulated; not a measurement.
{"formula": "LiSr2PtO6", "space_group": "P2_1/c", "property": "Bader charges", "method": {"name": "r²SCAN, with Bader's analysis of the density", "program": "our DFT code", "known_error": "In our tests on over 100 crystals, our DFT code's and VASP's mean charges of an element differed by 0.01 e in the median, and by about 0.3 e at most, in perchlorates, where our DFT code's match a calculation with all the electrons."}, "notes": ["A Bader charge is not an oxidation state: in a salt it's usually smaller, and in an alloy it also counts how the atoms share the space.", "Our own script averages the atoms' charges, and gives any maximum of the density on a bond between two like atoms of a non-metal or metalloid to those atoms.", "Electrons between the atoms, as in an electride, count as an atom's unless the density has a maximum there.", "The values leave out spin–orbit coupling.", "The remaining notes are on the crystal's structure and ground state.", "Without a U, r²SCAN can turn an insulating oxide or halide with moments into a metal.", "The magnetic orders were compared without spin–orbit coupling, which is strong on Pt, and can change which is lowest.", "r²SCAN can give a metal moments that are too large, or that the real one lacks, and can choose the wrong order."], "values": {"mean_charges_e": {"Li": 0.91, "Sr": 1.65, "Pt": 2.08, "O": -1.05}, "mean_basin_volumes_Å3": {"Li": 2.8, "Sr": 15.8, "Pt": 10.3, "O": 12.9}}, "structure": {"cell": {"a": 5.598, "b": 5.548, "c": 9.648, "beta": 125.42}, "sites": [["Li", "2a", 0, 0, 0], ["Sr", "4e", 0.2513, 0.0167, 0.7493], ["Pt", "2d", 0.5, 0, 0.5], ["O", "4e", 0.2124, 0.0024, 0.2587], ["O", "4e", 0.2639, 0.7215, 0.0245], ["O", "4e", 0.3041, 0.2364, 0.0234]], "relaxed_in": "r²SCAN", "starting_structure": "a calculated one from the Alexandria database"}, "ground_state": {"method": "r²SCAN", "program": "our DFT code", "energy_above_hull_meV_per_atom": 54, "magnetic_order": "antiferromagnetic"}, "run_times": {"this_property": ["Our DFT code, r²SCAN single point with Bader charges (40 atoms, 240 k-points, spin-polarised): 7.2 min on 16 vCPUs (Intel Xeon)."]}}